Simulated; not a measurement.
{"formula": "KAlVF6", "space_group": "Imma", "property": "refractive index and optical absorption", "method": {"name": "r²SCAN+U by independent particles, moved to HSE06's gap, without excitons, local fields, phonons or spin–orbit coupling", "program": "dft", "known_error": "We have no test on magnets, and in our tests on 54 other crystals with direct gaps over 1.2 eV, it missed the refractive index measured below the gap by 3% on average."}, "notes": ["In a magnet one shift for all transitions is crude, and those within an ion's own shell, which colour many such crystals, are missing.", "The onsets share the error of HSE06's gap. In our tests on 44 magnetic insulators of 3d metals, HSE06 missed the measured gap, mostly an edge of absorption, by 0.7 eV on average, and was usually too wide.", "The remaining notes are on the crystal's structure and ground state.", "In our tests on five chlorides and bromides, the gap in r²SCAN with a U was up to 1.5 eV too narrow. We have tested no fluoride, whose gap may be several eV too narrow.", "r²SCAN+U can choose the wrong magnetic order, or give one to a crystal that really has none."], "structure": {"cell": {"a": 7.093, "b": 7.11, "c": 9.947}, "sites": [["K", "4e", 0, 0.25, 0.6211], ["Al", "4c", 0.25, 0.25, 0.25], ["V", "4a", 0, 0, 0], ["F", "4e", 0, 0.25, 0.2793], ["F", "4e", 0, 0.25, 0.8949], ["F", "16j", 0.2277, 0.0714, 0.1239]], "relaxed_in": "r²SCAN+U (U = 1 eV on V)", "starting_structure": "a calculated one from the Alexandria database"}, "values": {"refractive_index_at_long_wavelengths": 1.42, "electronic_permittivity": 2.01, "refractive_index_at_589_nm": 1.43, "refractive_index_at_589_nm_by_polarisation": {"along a": 1.42, "along b": 1.44, "along c": 1.42}, "birefringence_at_long_wavelengths": 0.016, "birefringence_at_589_nm": 0.019, "abbe_number": 80, "onset_of_direct_absorption_at_1_per_μm_eV": 5.19, "onset_above_band_gap_eV": 1.66, "onset_of_direct_absorption_at_10_per_μm_eV": 9.67, "direct_absorption_at_589_nm_per_μm": 0, "efficiency_of_an_ideal_solar_cell_0.5_μm_thick_by_direct_absorption_percent": 0.0}, "ground_state": {"method": "r²SCAN+U", "program": "dft", "energy_above_hull_meV_per_atom": 7, "magnetic_order": "antiferromagnetic"}, "notes_on_the_results": {"notes": ["Every transition is moved up by 0.94 eV, which makes the least direct gap 3.54 eV, as in HSE06. That is also its band gap, to within 0.02 eV.", "The transition across r²SCAN+U's least direct gap, at Γ, is forbidden or nearly so: its Kane energy 2|p|²/m is under 0.01 eV. No transition at that point up to 3.0 eV higher has a mean Kane energy of 1 eV.", "Direct absorption that is under 1 per μm, but can still matter in a thick piece, begins at the least direct gap of 3.54 eV.", "Some polarisation reaches 1 per μm at 4.85 eV, and at 7.00 eV all of them do, a spread of 2.15 eV. By axis, it is first reached at 7.00 eV along a, 4.85 eV along b and 5.81 eV along c. In between, the strongest absorption falls back to 1.0 per μm, at 6.94 eV.", "Up to 11 eV, the mean ε₂, smoothed by 0.1 eV, has peaks of 0.17 at 5.8 eV and 1.4 at 10.7 eV."]}, "run_times": {"this_property": ["HSE06 single point with band energies (18 atoms, 3×3×3 k-mesh, bands at 4 k-points, spin-polarised): 42 s on 16 vCPUs (Intel Xeon).", "r²SCAN+U single point with independent-particle optics (18 atoms, 144 k-points, 72-point k-mesh for the optics, 132 bands, k·p interpolation between the k-points, spin-polarised): 54 s on 16 vCPUs (Intel Xeon).", "r²SCAN+U single point with independent-particle optics (18 atoms, 144 k-points, 1 k-point for the optics, 39 empty bands, spin-polarised): 38 s on 16 vCPUs (Intel Xeon).", "Together these used 36 vCPU-minutes."]}}